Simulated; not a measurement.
{"series": "added HX (1.3 per nm², or 2/3 for each (1×1) cell of the unreconstructed face), on a rearranged form of bare β-Si₃N₄(0001)", "what_changes": "the halogen X", "about": "These values are gathered from the members' own records, and the series may have further members that aren't given here. A pair of members is compared in the methods that have both. The methods disagree on it if two put it in opposite orders, each by more than any stated margin, and it's otherwise too close to tell if one is within that margin. Signs are counted likewise. A percentage is null where the mean size is within the margin. Agreement between methods doesn't show that they're right.", "quantities": [{"quantity": "the mean energy of HX(g) → HX(surface, split or whole), in eV", "methods_and_checks": ["r²SCAN+rVV10, on the lowest structures that a search on learned potentials and DFT's relaxations found. A mean or a change counts from the starting surface. RPBE, rev-vdW-DF2 and HSE06 are single points on the r²SCAN+rVV10 structures and lattice, and of those only rev-vdW-DF2 has dispersion. The cell keeps the untreated lattice, so a modified layer can be strained. Energies have no zero-point, thermal or spin–orbit terms, and none is a barrier. These values haven't been checked against measurements. The starting surface is a rearranged form, which a search with nothing added found below the surface as it was first made."], "members": [{"member": "F", "note": "The added atoms lie on the surface, and break none of its back bonds. Still whole: 0 of the 2 HF.", "r²SCAN+rVV10": -4.34, "RPBE": -3.64, "rev-vdW-DF2": -3.99, "HSE06": -4.14}, {"member": "Cl", "note": "The added atoms lie on the surface, and break none of its back bonds. Still whole: 0 of the 2 HCl.", "r²SCAN+rVV10": -3.77, "RPBE": -3.04, "rev-vdW-DF2": -3.49, "HSE06": -3.57}, {"member": "Br", "note": "The added atoms lie on the surface, and break none of its back bonds. Still whole: 0 of the 2 HBr.", "r²SCAN+rVV10": -3.69, "RPBE": -2.95, "rev-vdW-DF2": -3.43, "HSE06": -3.48}], "agreement": {"margin": 0.03, "all methods": {"on_each_member's_sign": {"agree": 3, "disagree": 0}, "on_each_pair's_order": {"agree": 3, "disagree": 0}}, "RPBE against r²SCAN+rVV10": {"on_each_member's_sign": {"agree": 3, "disagree": 0}, "on_each_pair's_order": {"agree": 3, "disagree": 0}, "mean_difference": 0.723, "mean_absolute_difference_as_percent_of_the_mean_size": 18.4, "mean_absolute_difference_in_changes_between_members_as_percent_of_their_mean_size": 6.2}, "rev-vdW-DF2 against r²SCAN+rVV10": {"on_each_member's_sign": {"agree": 3, "disagree": 0}, "on_each_pair's_order": {"agree": 3, "disagree": 0}, "mean_difference": 0.297, "mean_absolute_difference_as_percent_of_the_mean_size": 7.5, "mean_absolute_difference_in_changes_between_members_as_percent_of_their_mean_size": 13.8}, "HSE06 against r²SCAN+rVV10": {"on_each_member's_sign": {"agree": 3, "disagree": 0}, "on_each_pair's_order": {"agree": 3, "disagree": 0}, "mean_difference": 0.203, "mean_absolute_difference_as_percent_of_the_mean_size": 5.2, "mean_absolute_difference_in_changes_between_members_as_percent_of_their_mean_size": 1.5}}}, {"quantity": "the rise of the vacuum level over the slab's inside, in eV", "methods_and_checks": ["r²SCAN+rVV10, on the lowest structures that a search on learned potentials and DFT's relaxations found. A mean or a change counts from the starting surface. RPBE, rev-vdW-DF2 and HSE06 are single points on the r²SCAN+rVV10 structures and lattice, and of those only rev-vdW-DF2 has dispersion. The cell keeps the untreated lattice, so a modified layer can be strained. Energies have no zero-point, thermal or spin–orbit terms, and none is a barrier. These values haven't been checked against measurements. The starting surface is a rearranged form, which a search with nothing added found below the surface as it was first made."], "members": [{"member": "F", "r²SCAN+rVV10": -0.39, "RPBE": -0.38, "rev-vdW-DF2": -0.38, "HSE06": -0.38}, {"member": "Cl", "r²SCAN+rVV10": -0.4, "RPBE": -0.38, "rev-vdW-DF2": -0.4, "HSE06": -0.39}, {"member": "Br", "r²SCAN+rVV10": -0.38, "RPBE": -0.37, "rev-vdW-DF2": -0.39, "HSE06": -0.38}], "agreement": {"margin": 0.03, "all methods": {"on_each_member's_sign": {"agree": 3, "disagree": 0}, "on_each_pair's_order": {"agree": 0, "disagree": 0, "too_close_to_tell": 3}}, "RPBE against r²SCAN+rVV10": {"on_each_member's_sign": {"agree": 3, "disagree": 0}, "on_each_pair's_order": {"agree": 0, "disagree": 0, "too_close_to_tell": 3}, "mean_difference": 0.0133, "mean_absolute_difference_as_percent_of_the_mean_size": 3.4, "mean_absolute_difference_in_changes_between_members_as_percent_of_their_mean_size": null}, "rev-vdW-DF2 against r²SCAN+rVV10": {"on_each_member's_sign": {"agree": 3, "disagree": 0}, "on_each_pair's_order": {"agree": 0, "disagree": 0, "too_close_to_tell": 3}, "mean_difference": 0.0, "mean_absolute_difference_as_percent_of_the_mean_size": 1.7, "mean_absolute_difference_in_changes_between_members_as_percent_of_their_mean_size": null}, "HSE06 against r²SCAN+rVV10": {"on_each_member's_sign": {"agree": 3, "disagree": 0}, "on_each_pair's_order": {"agree": 0, "disagree": 0, "too_close_to_tell": 3}, "mean_difference": 0.00667, "mean_absolute_difference_as_percent_of_the_mean_size": 1.7, "mean_absolute_difference_in_changes_between_members_as_percent_of_their_mean_size": null}}}]}